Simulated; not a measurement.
{"formula": "Tl3TbEr2Se6", "space_group": "C2/m", "property": "refractive index and optical absorption", "method": {"name": "r²SCAN+rVV10 by independent particles, moved to HSE06's gap, without excitons, local fields, phonons or spin–orbit coupling", "program": "our DFT code", "known_error": "We have no test with 4f electrons held in the core, and in our tests on 54 other crystals with direct gaps over 1.2 eV, it missed the refractive index measured below the gap by 3% on average."}, "notes": ["If p, d or f levels of Tl form a band edge, spin–orbit coupling mixes them, which can brighten a weak or forbidden transition, though not one that parity forbids. The 4f electrons of Tb and Er are held in the core, so every transition from or to them is missing, and the real crystal can absorb light below these onsets.", "The onsets share the error of HSE06's gap. In our tests on six semiconductors with 4f electrons in the core, HSE06's gap was narrower than the measured one, mostly an edge of absorption, by 0.35 eV on average and by up to 0.6.", "Coordinates of k are in the reciprocal axes of the conventional cell.", "The remaining notes are on the crystal's structure and ground state.", "Tb and Er are calculated as trivalent, with their 4f electrons held in the core, so those moments and levels are left out. Their PAW files are pslibrary's, regenerated with an added f projector that was set by agreement with VASP.", "The gap in r²SCAN+rVV10 is typically 20 to 30% too narrow, by our tests.", "With spin–orbit coupling a gap in r²SCAN+rVV10 is usually too narrow, so it needn't be nearer the real one than the gap without.", "The ground state's values with spin–orbit coupling are our DFT code's without it, plus the changes that VASP finds in r²SCAN, since our DFT code can't add it with our PAW files that hold 4f electrons in the core."], "caution": "Some of these results are doubtful; see the notes after them.", "values": {"refractive_index_at_long_wavelengths": 2.74, "electronic_permittivity": 7.5, "refractive_index_at_589_nm": 2.99, "refractive_index_at_589_nm_by_polarisation": {"along a": 2.94, "along b": 2.94, "perpendicular to the ab plane": 3.08}, "birefringence_at_long_wavelengths": 0.102, "birefringence_at_589_nm": 0.132, "abbe_number": null, "onset_of_direct_absorption_at_1_per_μm_eV": 2.91, "onset_above_band_gap_eV": 1.24, "onset_of_direct_absorption_at_10_per_μm_eV": 3.41, "direct_absorption_at_589_nm_per_μm": 0, "efficiency_of_an_ideal_solar_cell_0.5_μm_thick_by_direct_absorption_percent": 3.4}, "structure": {"cell": {"a": 7.119, "b": 12.331, "c": 8.054, "beta": 107.13}, "sites": [["Tl", "2a", 0, 0, 0], ["Tl", "4g", 0, 0.3344, 0], ["Tb", "2d", 0, 0.5, 0.5], ["Er", "4h", 0, 0.1668, 0.5], ["Se", "4i", 0.2312, 0, 0.7041], ["Se", "8j", 0.2369, 0.3316, 0.7051]], "relaxed_in": "r²SCAN+rVV10", "starting_structure": "a calculated one from the Alexandria database"}, "ground_state": {"method": "r²SCAN+rVV10", "program": "our DFT code", "energy_above_hull_meV_per_atom": 0, "magnetic_order_without_4f_moments": "none"}, "notes_on_the_results": {"notes": ["Every transition is moved up by 0.28 eV, which makes the least direct gap 2.15 eV, as in HSE06. The band gap in HSE06 is 1.67 eV, and without phonons nothing is absorbed between the two.", "The transition across r²SCAN+rVV10's least direct gap, at the zone-boundary point k = (0, 0, 0.5), is weak: its Kane energy 2|p|²/m is 0.02 eV, as a mean over polarisations. The first transition at that point whose mean Kane energy is 1 eV or more lies 0.48 eV higher.", "Direct absorption that is under 1 per μm, but can still matter in a thick piece, begins at the least direct gap of 2.15 eV.", "The polarisations' onsets lie close together: their spread, from where one reaches 1 per μm to where all do, is 0.06 eV.", "Up to 9 eV, the mean ε₂, smoothed by 0.1 eV, has peaks of 15 at 4.0 eV, 16 at 4.5 eV and 3.5 at 8.0 eV.", "The mean index rises by 0.2338 from 656 to 486 nm, for an Abbe number of 8.5, which doesn't count, since the crystal absorbs at or near those wavelengths.", "Sunlight (AM1.5G) offers 23.4 mA/cm² above the band gap of 1.67 eV, of which a film 500 nm thick on a mirror, with no reflection at its front, absorbs 2.8 by direct transitions. With only the radiative loss of a perfect absorber with that gap, a film's efficiency would be 3.4%. With so indirect a gap a real film also absorbs with a phonon's help, as silicon does, and could be far more efficient.", "Spin–orbit coupling, which is left out, narrows the least direct gap by an estimated 0.23 eV, and may move the onsets by as much. The absorption at 589 nm could then be much stronger.", "The remaining notes are on the crystal's structure and ground state.", "The ground state's band edges weren't searched for again with spin–orbit coupling, so its gap with that may be too wide."]}, "run_times": {"this_property": ["Our DFT code, HSE06 single point with band energies (12 atoms, 48 k-points, bands at 4 k-points): 2.4 min on 16 vCPUs (AMD EPYC).", "Our DFT code, r²SCAN+rVV10 single point with independent-particle optics (12 atoms, 48 k-points, 160 bands, k·p interpolation between the k-points): 3.1 min on 4 vCPUs (Intel Xeon).", "Our DFT code, r²SCAN+rVV10 single point with independent-particle optics (12 atoms, 48 k-points, 1 k-point for the optics, 38 empty bands): 42 s on 4 vCPUs (Intel Xeon).", "Together these used 54 vCPU-minutes."]}}